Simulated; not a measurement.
{"subject": "A step of wet etching: the Si–N bond of Si(NH₂)F₂–NH₂, attacked in water by HF₂⁻, with 3 further water molecules", "context": "The cluster is a free molecule that stands for one site of silicon nitride, with no lattice to hold it. The etchant is met in buffered and dilute HF. Clusters and etchants are crossed systematically, so this needn't be a workable etch, and one step's rate isn't a film's etch rate.", "cluster_smiles": "N[Si:1](F)(F)[NH2:2]", "etchant_smiles": "[F-:3].F", "numbered_atoms": "1 is the centre, 2 leaves it, and 3 or an atom like it attacks. Protons on N, O, S and halogens are free to move, so the names are of the starting forms.", "total_charge": -1, "method": {"search": "A learned potential (OrbMol-v2), with a correction for the solvent that we fitted to DFT, searched at random for the complexes, intermediates and saddles, with protons passing directly or by way of the other molecules. It kept only paths on which the named etchant breaks the named bond, though a water may bind the centre too, and which leave the cluster's other bonds whole. So an attack by another of the molecules, on another bond or on a capping group may be faster. Most of that search ran on a quicker network that we taught to copy the potential, which then refined the lowest. All structures are closed shells, so no path by way of radicals, or of the solid's own electrons and holes, was searched.", "structures_and_vibrations": "B3LYP-D4 in PySCF, in a C-PCM continuum of water with SMD's radii (but at least 2 Å for metals), then converged the lowest candidates, followed each saddle downhill to both its ends by relaxations in short steps, and gave the vibrations, by differences of its forces. Its basis is def2-SVP on H to F, and def2-TZVP on heavier atoms without the main groups' f functions, with diffuse functions on N, chalcogens and halogens. Every structure, vibration and energy here is from DFT or beyond. ", "energies": "Final energies are single points by PySCF, in the def2-TZVPD basis with density fitting, in SMD's continuum of water at 25 °C, with SMD18's radii for Br and I and at least 2 Å for each metal. Elements past Kr have def2's scalar-relativistic core potentials, and there is no other relativity, no spin–orbit coupling and no counterpoise correction. The second continuum is C-PCM, with 1.2 times the van der Waals radii (1.32 Å for H, and at least 2.4 Å for metals) and no surface tensions. The values in a vacuum are on the same structures. There most ions with two or more negative charges don't bind their last electrons, which only the basis holds in. CCSD(T) is a composite estimate of its basis limit in a vacuum, with ωB97M-V's solvation energy added: Hartree–Fock in quadruple zeta, MP2's correlation extrapolated from triple and quadruple zeta (both by PySCF), and Psi4's DLPNO-CCSD(T) less its local MP2 in triple zeta, with its normal cut-offs, but for a tight one on pairs and looser ones on triples. The bases are jun-cc-pV(n+d)Z for H, B to F and Al to Cl, cc-pwCVnZ for the d block, and aug-cc-pwCVnZ less its highest diffuse shell for the heavier p block, with core potentials from Cu on. The d block's outer cores and the heavier p block's d shells are correlated, and other cores are frozen. On 14 small reactions of ours, the local approximation was 0.014 eV (0.6% of their mean size) from canonical CCSD(T) on average, and at most 0.04 eV (3%), and bound every complex a little too weakly.", "charges_and_bond_orders": "Charges, Wiberg's bond orders (both in intrinsic atomic orbitals) and frontier levels are ωB97M-V's in SMD. Atoms are numbered by their lines in that point's own structure, and angles are in degrees.", "free_energies": "A free energy adds to each method's energy the zero-point and thermal terms of a rigid rotor and harmonic oscillator, with Grimme's free-rotor entropy for soft modes, at 1 mol/L. Each state is the lowest arrangement that was found for it, with no symmetry number or entropy of conformers, so values are for one bond. Changes of conformer and of hydrogen bonds, the moves of protons away from an intermediate's centre or within the reactants' and products' complexes, and a metal's uptake of water are all taken to be fast.", "barriers_and_rates": "The barrier is the largest rise in free energy along the path, from the separate reactants, their complex, or any intermediate that is reached before that rise's top. B3LYP-D4, with estimated thermal terms, judges which minima off the path are so reached. But where such a minimum seemed deep enough to raise the barrier, and its way in lay within about 30 kJ/mol of that top, ωB97M-V at 25 °C settles it for all methods. Every method's barrier is along the path that is lowest by ωB97M-V, which needn't be its own lowest. Rates are Eyring's, with no tunnelling or recrossing. The continuum is that of pure water at 25 °C at every temperature, which is a rough stand-in for a hot or concentrated bath, and its own entropy is counted in the energy. Bringing molecules together costs a gas's entropy here, so a barrier from the separate reactants probably grows too fast with temperature, by roughly 15 kJ/mol in 100 K, and these rates give no reliable activation energy."}, "known_errors": "These calculations missed their check against measurements, in every method. On 31 measured rates of molecules in water, ωB97M-V's barriers are 13 kJ/mol (17%) off on average, which is over a hundredfold in rate. It orders 49 of 53 clearly different pairs of molecules' rates rightly, but its differences are about as far off as the measured ones are large. Against 19 etch rates of Si, Ge and their compounds, each taken as one site's barrier, it's 27 kJ/mol (30%) off, and orders only 16 of 21 clear pairs rightly, so it doesn't predict selectivities. Its 22 activation energies are 30 kJ/mol (51%) too low on average. No molecule tested an oxidation, fluoride's attack on Si, or any bond of Si or Ge but Si–O, and nothing tested HfO₂, ZrO₂, a low-k film or any III–V compound but AlN. For Si–N bonds, ωB97M-V's barriers are 38 kJ/mol (40%) too low on average against six etch rates of silicon nitride, and they wrongly make it faster than silica in dilute HF. In our own tests, three new searches in place of the one, with an earlier and less thorough way of following them up, moved 102 barriers by 4 kJ/mol (6%) on average, 13 of them by over 10, and by at most 26. Converging and vibrating the structures again in a triple-zeta basis on every atom moved 21 smaller cases' barriers by 1.2 kJ/mol (1.4%) on average, and by at most 4. The forces leave out the grid's response. Adding it, on a finer grid, moved 34 structures' free energies by 0.3 kJ/mol on average (0.4% of a typical barrier), and by at most 3.", "separate_reactants": {"about": "The zero of every level is the cluster alone at 1 mol/L, and the etchant together with its waters at 1 mol/L, each in the continuum. The etchant's waters are arranged as in a further search, for forms with fewer hydrogen bonds, whose softer vibrations lower the free energy. ", "cluster": {"centre": "Si2", "centre's_charge": 1.96, "centre's_neighbours": [{"atoms": "Si2–N3", "group": "NH₂, which leaves", "length_ang": 1.676, "bond_order": 0.88, "charge": -1.07, "hydrogen_bonds_accepted": 0}, {"atoms": "Si2–N1", "group": "NH₂", "length_ang": 1.676, "bond_order": 0.88, "charge": -1.07, "hydrogen_bonds_accepted": 0, "angle_from_the_leaving_atom": 113}, {"atoms": "Si2–F4", "group": "F", "length_ang": 1.619, "bond_order": 0.61, "charge": -0.59, "hydrogen_bonds_accepted": 0, "angle_from_the_leaving_atom": 105}, {"atoms": "Si2–F5", "group": "F", "length_ang": 1.619, "bond_order": 0.61, "charge": -0.59, "hydrogen_bonds_accepted": 0, "angle_from_the_leaving_atom": 116}], "highest_filled_eV": -10.347, "lowest_empty_eV": 0.839}, "etchant_with_its_waters": {"molecules": "HF₂⁻ + 3 H₂O", "highest_filled_eV": -11.33, "imaginary_modes_counted_as_real_per_cm": ["52i"]}}, "mechanism": "associative: the centre takes a new group, and the bond breaks afterwards", "lowest_path_found": [{"point": "the reactants' complex", "molecules": "SiH₄N₂F₂ + HF₂⁻ + 3 H₂O", "free_energy_at_25_C_kJ_per_mol": {"ωB97M-V": 38.1, "PBE0-D3(BJ)": 33.5, "r²SCAN-D4": 31.6, "LC-ωPBE-D3(BJ)": 42.0, "CCSD(T)": 40.7, "ωB97M-V in C-PCM": 36.4}, "energy_without_thermal_terms_by_ωB97M-V_kJ_per_mol": -31.7, "centre": "Si2", "centre's_charge": 1.96, "centre's_neighbours": [{"atoms": "Si2–N5", "group": "NH₂, which leaves", "length_ang": 1.67, "bond_order": 0.9, "charge": -1.07, "hydrogen_bonds_accepted": 0}, {"atoms": "Si2–N1", "group": "NH₂", "length_ang": 1.694, "bond_order": 0.83, "charge": -1.04, "hydrogen_bonds_accepted": 1, "angle_from_the_leaving_atom": 112}, {"atoms": "Si2–F3", "group": "F", "length_ang": 1.616, "bond_order": 0.62, "charge": -0.59, "hydrogen_bonds_accepted": 0, "angle_from_the_leaving_atom": 107}, {"atoms": "Si2–F4", "group": "F", "length_ang": 1.617, "bond_order": 0.61, "charge": -0.59, "hydrogen_bonds_accepted": 0, "angle_from_the_leaving_atom": 116}], "imaginary_modes_counted_as_real_per_cm": ["20i"]}, {"point": "saddle 1", "what": "Between the two ends of its descents, Si2–F6 forms.", "unstable_mode_per_cm": "34i", "that_mode_mostly_changes": ["Si2–F6"], "free_energy_at_25_C_kJ_per_mol": {"ωB97M-V": 49.4, "PBE0-D3(BJ)": 45.6, "r²SCAN-D4": 41.9, "LC-ωPBE-D3(BJ)": 53.4, "CCSD(T)": 55.1, "ωB97M-V in C-PCM": 49.9}, "energy_without_thermal_terms_by_ωB97M-V_kJ_per_mol": -22.1, "centre": "Si2", "centre's_charge": 1.97, "centre's_neighbours": [{"atoms": "Si2–N5", "group": "NH₂, which leaves", "length_ang": 1.694, "bond_order": 0.83, "charge": -1.04, "hydrogen_bonds_accepted": 1}, {"atoms": "Si2–N1", "group": "NH₂", "length_ang": 1.701, "bond_order": 0.81, "charge": -1.03, "hydrogen_bonds_accepted": 1, "angle_from_the_leaving_atom": 114}, {"atoms": "Si2–F3", "group": "F", "length_ang": 1.617, "bond_order": 0.62, "charge": -0.58, "hydrogen_bonds_accepted": 0, "angle_from_the_leaving_atom": 114}, {"atoms": "Si2–F4", "group": "F", "length_ang": 1.612, "bond_order": 0.63, "charge": -0.59, "hydrogen_bonds_accepted": 0, "angle_from_the_leaving_atom": 107}, {"atoms": "Si2–F6", "group": "F", "length_ang": 3.016, "bond_order": 0.03, "charge": -0.67, "hydrogen_bonds_accepted": 2, "angle_from_the_leaving_atom": 68}]}, {"point": "intermediate 1", "what": "an adduct", "molecules": "SiH₄N₂F₃⁻ + HF + 3 H₂O", "free_energy_at_25_C_kJ_per_mol": {"ωB97M-V": 6.4, "PBE0-D3(BJ)": 4.8, "r²SCAN-D4": -4.2, "LC-ωPBE-D3(BJ)": 9.3, "CCSD(T)": 10.1, "ωB97M-V in C-PCM": 9.1}, "energy_without_thermal_terms_by_ωB97M-V_kJ_per_mol": -74.9, "centre": "Si2", "centre's_charge": 1.93, "centre's_neighbours": [{"atoms": "Si2–N5", "group": "NH₂, which leaves", "length_ang": 1.731, "bond_order": 0.77, "charge": -1.01, "hydrogen_bonds_accepted": 1}, {"atoms": "Si2–N1", "group": "NH₂", "length_ang": 1.777, "bond_order": 0.66, "charge": -0.94, "hydrogen_bonds_accepted": 1, "angle_from_the_leaving_atom": 124}, {"atoms": "Si2–F3", "group": "F", "length_ang": 1.727, "bond_order": 0.47, "charge": -0.64, "hydrogen_bonds_accepted": 1, "angle_from_the_leaving_atom": 91}, {"atoms": "Si2–F4", "group": "F", "length_ang": 1.727, "bond_order": 0.47, "charge": -0.64, "hydrogen_bonds_accepted": 1, "angle_from_the_leaving_atom": 91}, {"atoms": "Si2–F6", "group": "F", "length_ang": 1.642, "bond_order": 0.6, "charge": -0.6, "hydrogen_bonds_accepted": 0, "angle_from_the_leaving_atom": 122}]}, {"point": "saddle 2", "what": "Between the two ends of its descents, H15 moves from F7 to O9 and H19 moves from O9 to N5.", "unstable_mode_per_cm": "876i", "that_mode_mostly_changes": ["N5–H19", "O9–H19", "F7–H15", "O9–H15"], "free_energy_at_25_C_kJ_per_mol": {"ωB97M-V": 13.7, "PBE0-D3(BJ)": 7.4, "r²SCAN-D4": -4.4, "LC-ωPBE-D3(BJ)": 12.7, "CCSD(T)": 20.4, "ωB97M-V in C-PCM": 18.5}, "energy_without_thermal_terms_by_ωB97M-V_kJ_per_mol": -51.3, "centre": "Si2", "centre's_charge": 1.93, "centre's_neighbours": [{"atoms": "Si2–N5", "group": "NH₂, which leaves", "length_ang": 1.785, "bond_order": 0.64, "charge": -0.94, "hydrogen_bonds_accepted": 1}, {"atoms": "Si2–N1", "group": "NH₂", "length_ang": 1.702, "bond_order": 0.84, "charge": -1.05, "hydrogen_bonds_accepted": 0, "angle_from_the_leaving_atom": 123}, {"atoms": "Si2–F3", "group": "F", "length_ang": 1.734, "bond_order": 0.46, "charge": -0.63, "hydrogen_bonds_accepted": 1, "angle_from_the_leaving_atom": 89}, {"atoms": "Si2–F4", "group": "F", "length_ang": 1.646, "bond_order": 0.59, "charge": -0.61, "hydrogen_bonds_accepted": 0, "angle_from_the_leaving_atom": 115}, {"atoms": "Si2–F6", "group": "F", "length_ang": 1.728, "bond_order": 0.47, "charge": -0.63, "hydrogen_bonds_accepted": 1, "angle_from_the_leaving_atom": 90}], "other_changing_bonds": [{"atoms": "N5–H19", "length_ang": 1.375, "bond_order": 0.36}, {"atoms": "F7–H15", "length_ang": 1.191, "bond_order": 0.36}, {"atoms": "O9–H15", "length_ang": 1.16, "bond_order": 0.47}, {"atoms": "O9–H19", "length_ang": 1.154, "bond_order": 0.49}], "other_imaginary_modes_counted_as_real_per_cm": ["11i"]}, {"point": "intermediate 2", "what": "an adduct", "molecules": "SiH₅N₂F₃ + F⁻ + 3 H₂O", "free_energy_at_25_C_kJ_per_mol": {"ωB97M-V": -28.1, "PBE0-D3(BJ)": -26.5, "r²SCAN-D4": -37.6, "LC-ωPBE-D3(BJ)": -24.7, "CCSD(T)": -27.9, "ωB97M-V in C-PCM": -17.5}, "energy_without_thermal_terms_by_ωB97M-V_kJ_per_mol": -114.4, "centre": "Si2", "centre's_charge": 1.96, "centre's_neighbours": [{"atoms": "Si2–N5", "group": "NH₃, which leaves", "length_ang": 1.94, "bond_order": 0.46, "charge": -0.79, "hydrogen_bonds_accepted": 0}, {"atoms": "Si2–N1", "group": "NH₂", "length_ang": 1.707, "bond_order": 0.82, "charge": -1.03, "hydrogen_bonds_accepted": 1, "angle_from_the_leaving_atom": 91}, {"atoms": "Si2–F3", "group": "F", "length_ang": 1.64, "bond_order": 0.59, "charge": -0.6, "hydrogen_bonds_accepted": 0, "angle_from_the_leaving_atom": 87}, {"atoms": "Si2–F4", "group": "F", "length_ang": 1.68, "bond_order": 0.54, "charge": -0.64, "hydrogen_bonds_accepted": 0, "angle_from_the_leaving_atom": 176}, {"atoms": "Si2–F6", "group": "F", "length_ang": 1.647, "bond_order": 0.57, "charge": -0.59, "hydrogen_bonds_accepted": 1, "angle_from_the_leaving_atom": 86}]}, {"point": "saddle 3", "what": "Between the two ends of its descents, Si2–F7 forms.", "unstable_mode_per_cm": "112i", "that_mode_mostly_changes": ["Si2–F7"], "free_energy_at_25_C_kJ_per_mol": {"ωB97M-V": -1.1, "PBE0-D3(BJ)": 10.2, "r²SCAN-D4": -7.2, "LC-ωPBE-D3(BJ)": 7.2, "CCSD(T)": 4.2, "ωB97M-V in C-PCM": 7.6}, "energy_without_thermal_terms_by_ωB97M-V_kJ_per_mol": -76.7, "centre": "Si2", "centre's_charge": 1.94, "centre's_neighbours": [{"atoms": "Si2–N5", "group": "NH₃, which leaves", "length_ang": 1.919, "bond_order": 0.46, "charge": -0.77, "hydrogen_bonds_accepted": 0}, {"atoms": "Si2–N1", "group": "NH₂", "length_ang": 1.72, "bond_order": 0.78, "charge": -1.08, "hydrogen_bonds_accepted": 0, "angle_from_the_leaving_atom": 104}, {"atoms": "Si2–F3", "group": "F", "length_ang": 1.679, "bond_order": 0.53, "charge": -0.63, "hydrogen_bonds_accepted": 0, "angle_from_the_leaving_atom": 86}, {"atoms": "Si2–F4", "group": "F", "length_ang": 1.663, "bond_order": 0.57, "charge": -0.62, "hydrogen_bonds_accepted": 0, "angle_from_the_leaving_atom": 149}, {"atoms": "Si2–F6", "group": "F", "length_ang": 1.679, "bond_order": 0.53, "charge": -0.63, "hydrogen_bonds_accepted": 0, "angle_from_the_leaving_atom": 86}, {"atoms": "Si2–F7", "group": "F", "length_ang": 2.515, "bond_order": 0.13, "charge": -0.65, "hydrogen_bonds_accepted": 3, "angle_from_the_leaving_atom": 72}]}, {"point": "intermediate 3", "what": "an adduct", "molecules": "SiH₅N₂F₄⁻ + 3 H₂O", "free_energy_at_25_C_kJ_per_mol": {"ωB97M-V": -45.1, "PBE0-D3(BJ)": -39.4, "r²SCAN-D4": -54.2, "LC-ωPBE-D3(BJ)": -38.4, "CCSD(T)": -41.7, "ωB97M-V in C-PCM": -41.6}, "energy_without_thermal_terms_by_ωB97M-V_kJ_per_mol": -137.0, "centre": "Si2", "centre's_charge": 1.94, "centre's_neighbours": [{"atoms": "Si2–N5", "group": "NH₃, which leaves", "length_ang": 1.98, "bond_order": 0.41, "charge": -0.76, "hydrogen_bonds_accepted": 0}, {"atoms": "Si2–N1", "group": "NH₂", "length_ang": 1.822, "bond_order": 0.61, "charge": -1.0, "hydrogen_bonds_accepted": 1, "angle_from_the_leaving_atom": 90}, {"atoms": "Si2–F3", "group": "F", "length_ang": 1.705, "bond_order": 0.52, "charge": -0.65, "hydrogen_bonds_accepted": 0, "angle_from_the_leaving_atom": 175}, {"atoms": "Si2–F4", "group": "F", "length_ang": 1.709, "bond_order": 0.49, "charge": -0.66, "hydrogen_bonds_accepted": 0, "angle_from_the_leaving_atom": 88}, {"atoms": "Si2–F6", "group": "F", "length_ang": 1.732, "bond_order": 0.46, "charge": -0.63, "hydrogen_bonds_accepted": 1, "angle_from_the_leaving_atom": 87}, {"atoms": "Si2–F7", "group": "F", "length_ang": 1.717, "bond_order": 0.5, "charge": -0.66, "hydrogen_bonds_accepted": 0, "angle_from_the_leaving_atom": 86}]}, {"point": "saddle 4", "what": "Between the two ends of its descents, Si2–N5 breaks.", "unstable_mode_per_cm": "104i", "that_mode_mostly_changes": ["Si2–N5"], "free_energy_at_25_C_kJ_per_mol": {"ωB97M-V": -19.2, "PBE0-D3(BJ)": -7.6, "r²SCAN-D4": -23.7, "LC-ωPBE-D3(BJ)": -5.0, "CCSD(T)": -18.4, "ωB97M-V in C-PCM": -18.2}, "energy_without_thermal_terms_by_ωB97M-V_kJ_per_mol": -90.3, "centre": "Si2", "centre's_charge": 1.98, "centre's_neighbours": [{"atoms": "Si2–N5", "group": "NH₃, which leaves", "length_ang": 2.981, "bond_order": 0.08, "charge": -0.85, "hydrogen_bonds_accepted": 0}, {"atoms": "Si2–N1", "group": "NH₂", "length_ang": 1.746, "bond_order": 0.74, "charge": -1.01, "hydrogen_bonds_accepted": 1, "angle_from_the_leaving_atom": 79}, {"atoms": "Si2–F3", "group": "F", "length_ang": 1.691, "bond_order": 0.52, "charge": -0.65, "hydrogen_bonds_accepted": 0, "angle_from_the_leaving_atom": 88}, {"atoms": "Si2–F4", "group": "F", "length_ang": 1.739, "bond_order": 0.46, "charge": -0.6, "hydrogen_bonds_accepted": 2, "angle_from_the_leaving_atom": 86}, {"atoms": "Si2–F6", "group": "F", "length_ang": 1.651, "bond_order": 0.58, "charge": -0.61, "hydrogen_bonds_accepted": 0, "angle_from_the_leaving_atom": 69}, {"atoms": "Si2–F7", "group": "F", "length_ang": 1.646, "bond_order": 0.57, "charge": -0.62, "hydrogen_bonds_accepted": 0, "angle_from_the_leaving_atom": 172}]}, {"point": "the products' complex", "molecules": "SiH₄NOF₄⁻ + NH₃ + 2 H₂O", "free_energy_at_25_C_kJ_per_mol": {"ωB97M-V": -95.3, "PBE0-D3(BJ)": -85.0, "r²SCAN-D4": -103.3, "LC-ωPBE-D3(BJ)": -86.0, "CCSD(T)": -93.1, "ωB97M-V in C-PCM": -93.3}, "energy_without_thermal_terms_by_ωB97M-V_kJ_per_mol": -190.2, "centre": "Si2", "centre's_charge": 1.97, "centre's_neighbours": [{"atoms": "Si2–N5", "group": "NH₃, which leaves", "length_ang": 5.022, "bond_order": 0, "charge": -0.84, "hydrogen_bonds_accepted": 1}, {"atoms": "Si2–N1", "group": "NH₃", "length_ang": 1.966, "bond_order": 0.41, "charge": -0.76, "hydrogen_bonds_accepted": 0}, {"atoms": "Si2–F3", "group": "F", "length_ang": 1.694, "bond_order": 0.52, "charge": -0.65, "hydrogen_bonds_accepted": 0}, {"atoms": "Si2–F4", "group": "F", "length_ang": 1.717, "bond_order": 0.48, "charge": -0.63, "hydrogen_bonds_accepted": 1}, {"atoms": "Si2–F6", "group": "F", "length_ang": 1.71, "bond_order": 0.49, "charge": -0.66, "hydrogen_bonds_accepted": 0}, {"atoms": "Si2–F7", "group": "F", "length_ang": 1.71, "bond_order": 0.5, "charge": -0.66, "hydrogen_bonds_accepted": 0}, {"atoms": "Si2–O8", "group": "OH", "length_ang": 1.746, "bond_order": 0.57, "charge": -0.92, "hydrogen_bonds_accepted": 1}]}], "barrier": {"at_25_C_kJ_per_mol": {"ωB97M-V": 49.4, "PBE0-D3(BJ)": 45.6, "r²SCAN-D4": 41.9, "LC-ωPBE-D3(BJ)": 53.4, "CCSD(T)": 55.1, "ωB97M-V in C-PCM": 49.9}, "range_over_the_methods_kJ_per_mol": 13.2, "that_range_as_percent_of_ωB97M-V's_barrier": 27, "by_ωB97M-V_it_runs": "from the separate reactants to saddle 1", "its_parts_by_ωB97M-V_kJ_per_mol": {"energy_in_a_vacuum": -40.1, "the_continuum": 18.0, "zero_point_energy": 13.1, "thermal_enthalpy": -6.0, "minus_T_times_entropy": 64.4}, "the_same_rise_by_the_structures'_B3LYP-D4_kJ_per_mol": 46.7}, "rates": [{"celsius": 25, "barrier_by_ωB97M-V_kJ_per_mol": 49.4, "log10_of_the_rate_per_second_with_1_mol_per_L_of_etchant": {"ωB97M-V": 4.1, "PBE0-D3(BJ)": 4.8, "r²SCAN-D4": 5.5, "LC-ωPBE-D3(BJ)": 3.4, "CCSD(T)": 3.1, "ωB97M-V in C-PCM": 4.0}, "log10_of_the_dilute_rate_constant_from_the_separate_reactants_by_ωB97M-V_L_per_mol_s": 4.1}, {"celsius": 80, "barrier_by_ωB97M-V_kJ_per_mol": 61.0, "log10_of_the_rate_per_second_with_1_mol_per_L_of_etchant": {"ωB97M-V": 3.8, "PBE0-D3(BJ)": 4.4, "r²SCAN-D4": 5.0, "LC-ωPBE-D3(BJ)": 3.3, "CCSD(T)": 3.0, "ωB97M-V in C-PCM": 3.8}}], "other_minima": [{"point": "intermediate 4", "what": "an adduct", "molecules": "SiH₆N₂F₄ + OH⁻ + 2 H₂O", "free_energy_at_25_C_kJ_per_mol": {"ωB97M-V": -49.2, "PBE0-D3(BJ)": -49.0, "r²SCAN-D4": -64.0, "LC-ωPBE-D3(BJ)": -46.1, "CCSD(T)": -47.7, "ωB97M-V in C-PCM": -48.5}, "energy_without_thermal_terms_by_ωB97M-V_kJ_per_mol": -144.1, "centre": "Si2", "centre's_charge": 1.96, "centre's_neighbours": [{"atoms": "Si2–N5", "group": "NH₃, which leaves", "length_ang": 1.924, "bond_order": 0.47, "charge": -0.8, "hydrogen_bonds_accepted": 0}, {"atoms": "Si2–N1", "group": "NH₃", "length_ang": 1.927, "bond_order": 0.47, "charge": -0.79, "hydrogen_bonds_accepted": 0, "angle_from_the_leaving_atom": 91}, {"atoms": "Si2–F3", "group": "F", "length_ang": 1.687, "bond_order": 0.53, "charge": -0.64, "hydrogen_bonds_accepted": 0, "angle_from_the_leaving_atom": 179}, {"atoms": "Si2–F4", "group": "F", "length_ang": 1.695, "bond_order": 0.5, "charge": -0.65, "hydrogen_bonds_accepted": 0, "angle_from_the_leaving_atom": 88}, {"atoms": "Si2–F6", "group": "F", "length_ang": 1.714, "bond_order": 0.48, "charge": -0.63, "hydrogen_bonds_accepted": 1, "angle_from_the_leaving_atom": 88}, {"atoms": "Si2–F7", "group": "F", "length_ang": 1.687, "bond_order": 0.53, "charge": -0.64, "hydrogen_bonds_accepted": 0, "angle_from_the_leaving_atom": 89}]}], "ways_into_side_wells": [{"from": "intermediate 2", "to": "an adduct", "point": "saddle 5", "what": "Between the two ends of its descents, Si2–O8 forms.", "unstable_mode_per_cm": "110i", "that_mode_mostly_changes": ["Si2–O8"], "free_energy_at_25_C_kJ_per_mol": {"ωB97M-V": 13.4, "PBE0-D3(BJ)": 17.3, "r²SCAN-D4": 4.3, "LC-ωPBE-D3(BJ)": 18.9, "CCSD(T)": 19.9, "ωB97M-V in C-PCM": 16.4}, "energy_without_thermal_terms_by_ωB97M-V_kJ_per_mol": -74.7, "centre": "Si2", "centre's_charge": 1.93, "centre's_neighbours": [{"atoms": "Si2–N5", "group": "NH₃, which leaves", "length_ang": 1.933, "bond_order": 0.47, "charge": -0.79, "hydrogen_bonds_accepted": 0}, {"atoms": "Si2–N1", "group": "NH₂", "length_ang": 1.757, "bond_order": 0.73, "charge": -1.01, "hydrogen_bonds_accepted": 1, "angle_from_the_leaving_atom": 89}, {"atoms": "Si2–F3", "group": "F", "length_ang": 1.679, "bond_order": 0.54, "charge": -0.63, "hydrogen_bonds_accepted": 0, "angle_from_the_leaving_atom": 172}, {"atoms": "Si2–F4", "group": "F", "length_ang": 1.667, "bond_order": 0.55, "charge": -0.62, "hydrogen_bonds_accepted": 0, "angle_from_the_leaving_atom": 86}, {"atoms": "Si2–F7", "group": "F", "length_ang": 1.654, "bond_order": 0.56, "charge": -0.62, "hydrogen_bonds_accepted": 0, "angle_from_the_leaving_atom": 92}, {"atoms": "Si2–O8", "group": "OH₂", "length_ang": 2.521, "bond_order": 0.15, "charge": -0.79, "hydrogen_bonds_accepted": 0, "angle_from_the_leaving_atom": 86}]}, {"from": "an adduct", "to": "an adduct", "point": "saddle 6", "what": "Between the two ends of its descents, H17 moves from O8 to O9 and H21 moves from O9 to N1.", "unstable_mode_per_cm": "1005i", "that_mode_mostly_changes": ["N1–H21", "O9–H21"], "free_energy_at_25_C_kJ_per_mol": {"ωB97M-V": -0.6, "PBE0-D3(BJ)": -5.2, "r²SCAN-D4": -24.4, "LC-ωPBE-D3(BJ)": -2.4, "CCSD(T)": 8.8, "ωB97M-V in C-PCM": -2.1}, "energy_without_thermal_terms_by_ωB97M-V_kJ_per_mol": -90.0, "centre": "Si2", "centre's_charge": 1.92, "centre's_neighbours": [{"atoms": "Si2–N5", "group": "NH₃, which leaves", "length_ang": 1.965, "bond_order": 0.43, "charge": -0.77, "hydrogen_bonds_accepted": 0}, {"atoms": "Si2–N1", "group": "NH₂", "length_ang": 1.858, "bond_order": 0.57, "charge": -0.91, "hydrogen_bonds_accepted": 1, "angle_from_the_leaving_atom": 88}, {"atoms": "Si2–F3", "group": "F", "length_ang": 1.689, "bond_order": 0.52, "charge": -0.64, "hydrogen_bonds_accepted": 0, "angle_from_the_leaving_atom": 180}, {"atoms": "Si2–F4", "group": "F", "length_ang": 1.695, "bond_order": 0.52, "charge": -0.65, "hydrogen_bonds_accepted": 0, "angle_from_the_leaving_atom": 88}, {"atoms": "Si2–F7", "group": "F", "length_ang": 1.7, "bond_order": 0.51, "charge": -0.65, "hydrogen_bonds_accepted": 0, "angle_from_the_leaving_atom": 88}, {"atoms": "Si2–O8", "group": "OH₂", "length_ang": 1.837, "bond_order": 0.46, "charge": -0.77, "hydrogen_bonds_accepted": 0, "angle_from_the_leaving_atom": 89}], "other_changing_bonds": [{"atoms": "N1–H21", "length_ang": 1.323, "bond_order": 0.41}, {"atoms": "O9–H21", "length_ang": 1.194, "bond_order": 0.45}]}, {"from": "an adduct", "to": "an adduct", "point": "saddle 7", "what": "Between the two ends of its descents, Si2–F6 breaks.", "unstable_mode_per_cm": "114i", "that_mode_mostly_changes": ["Si2–F6"], "free_energy_at_25_C_kJ_per_mol": {"ωB97M-V": 17.7, "PBE0-D3(BJ)": 18.9, "r²SCAN-D4": 4.8, "LC-ωPBE-D3(BJ)": 17.2, "CCSD(T)": 25.1, "ωB97M-V in C-PCM": 25.7}, "energy_without_thermal_terms_by_ωB97M-V_kJ_per_mol": -78.9, "centre": "Si2", "centre's_charge": 1.95, "centre's_neighbours": [{"atoms": "Si2–N5", "group": "NH₃, which leaves", "length_ang": 1.859, "bond_order": 0.54, "charge": -0.8, "hydrogen_bonds_accepted": 0}, {"atoms": "Si2–N1", "group": "NH₃", "length_ang": 1.901, "bond_order": 0.49, "charge": -0.79, "hydrogen_bonds_accepted": 0, "angle_from_the_leaving_atom": 88}, {"atoms": "Si2–F3", "group": "F", "length_ang": 1.631, "bond_order": 0.59, "charge": -0.6, "hydrogen_bonds_accepted": 0, "angle_from_the_leaving_atom": 102}, {"atoms": "Si2–F4", "group": "F", "length_ang": 1.682, "bond_order": 0.54, "charge": -0.63, "hydrogen_bonds_accepted": 0, "angle_from_the_leaving_atom": 87}, {"atoms": "Si2–F6", "group": "F", "length_ang": 2.792, "bond_order": 0.06, "charge": -0.73, "hydrogen_bonds_accepted": 2, "angle_from_the_leaving_atom": 65}, {"atoms": "Si2–O8", "group": "OH", "length_ang": 1.663, "bond_order": 0.75, "charge": -0.91, "hydrogen_bonds_accepted": 0, "angle_from_the_leaving_atom": 146}]}, {"from": "an adduct", "to": "an adduct", "point": "saddle 8", "what": "Between the two ends of its descents, H17 moves from N5 to O8.", "unstable_mode_per_cm": "983i", "that_mode_mostly_changes": ["N5–H17", "O8–H17"], "free_energy_at_25_C_kJ_per_mol": {"ωB97M-V": 31.9, "PBE0-D3(BJ)": 16.8, "r²SCAN-D4": 6.9, "LC-ωPBE-D3(BJ)": 23.6, "CCSD(T)": 43.1, "ωB97M-V in C-PCM": 29.8}, "energy_without_thermal_terms_by_ωB97M-V_kJ_per_mol": -50.2, "centre": "Si2", "centre's_charge": 1.94, "centre's_neighbours": [{"atoms": "Si2–N5", "group": "NH₂, which leaves", "length_ang": 1.78, "bond_order": 0.66, "charge": -0.91, "hydrogen_bonds_accepted": 1}, {"atoms": "Si2–N1", "group": "NH₃", "length_ang": 1.849, "bond_order": 0.55, "charge": -0.82, "hydrogen_bonds_accepted": 0, "angle_from_the_leaving_atom": 119}, {"atoms": "Si2–F3", "group": "F", "length_ang": 1.708, "bond_order": 0.49, "charge": -0.66, "hydrogen_bonds_accepted": 0, "angle_from_the_leaving_atom": 90}, {"atoms": "Si2–F4", "group": "F", "length_ang": 1.692, "bond_order": 0.5, "charge": -0.65, "hydrogen_bonds_accepted": 0, "angle_from_the_leaving_atom": 90}, {"atoms": "Si2–O9", "group": "OH", "length_ang": 1.658, "bond_order": 0.76, "charge": -0.9, "hydrogen_bonds_accepted": 0, "angle_from_the_leaving_atom": 124}], "other_changing_bonds": [{"atoms": "N5–H17", "length_ang": 1.297, "bond_order": 0.43}, {"atoms": "O8–H17", "length_ang": 1.219, "bond_order": 0.42}]}], "net_reaction": {"about": "That bond's reaction with the neutral reagent, between separate molecules in the continuum with no explicit water, each at 1 mol/L but for water, which is pure. Against eight measured equilibria, ωB97M-V's net reactions are 28 kJ/mol (109%) too favourable for the four in which HF replaces a borate's OH, and 6 (47%) off on average for the rest. Against the NBS tables (Wagman et al., J. Phys. Chem. Ref. Data 11, Suppl. 2, 1982), ωB97M-V in SMD hydrates a lone HF 14 kJ/mol (43%) too weakly, and a water 4 kJ/mol (16%) too strongly, which by itself makes the side with HF too high.", "smiles": "F + N[Si](N)(F)F >> N + N[Si](F)(F)F", "free_energy_at_25_C_kJ_per_mol": {"ωB97M-V": -63.4, "PBE0-D3(BJ)": -60.2, "r²SCAN-D4": -68.9, "LC-ωPBE-D3(BJ)": -58.2, "CCSD(T)": -66.0, "ωB97M-V in C-PCM": -66.0}, "energy_without_thermal_terms_by_ωB97M-V_kJ_per_mol": -60.9}, "other_saddles_or_held_points": {"about": "These are the structures' own B3LYP-D4 energies, with no thermal terms, above the reactants' complex. None is on the paths above.", "list": [{"between": ["intermediate 4", "intermediate 3"], "is_a_saddle": true, "energy_kJ_per_mol": -72.1, "changing_bonds_ang": ["N–H 1.33", "O–H 1.18"]}, {"between": ["the products' complex", "an adduct"], "is_a_saddle": true, "energy_kJ_per_mol": -65.5, "changing_bonds_ang": ["Si–N 3.05"]}, {"between": ["an adduct", "an adduct"], "is_a_saddle": true, "energy_kJ_per_mol": -35.7, "changing_bonds_ang": ["N–H 1.31", "F–H 1.04", "O–H 1.21", "O–H 1.35"]}, {"between": ["intermediate 2", "an adduct"], "is_a_saddle": true, "energy_kJ_per_mol": -25.1, "changing_bonds_ang": ["Si–O 2.57"]}, {"between": ["an adduct", "an adduct"], "is_a_saddle": true, "energy_kJ_per_mol": -24.4, "changing_bonds_ang": ["N–H 1.40", "F–H 1.25", "O–H 1.12", "O–H 1.14"]}, {"between": ["an adduct", "an adduct"], "is_a_saddle": true, "energy_kJ_per_mol": 11.0, "changing_bonds_ang": ["N–H 1.31", "F–H 1.25", "O–H 1.12", "O–H 1.21"]}, {"between": ["an adduct", "an adduct"], "is_a_saddle": true, "energy_kJ_per_mol": 11.5, "changing_bonds_ang": ["N–H 1.38", "F–H 1.40", "O–H 1.05", "O–H 1.16"]}, {"between": ["an adduct", "an adduct"], "is_a_saddle": true, "energy_kJ_per_mol": 19.4, "changing_bonds_ang": ["N–H 1.47", "F–H 1.19", "O–H 1.16", "O–H 1.10"]}, {"between": ["the reactants' complex", "an adduct"], "is_a_saddle": true, "energy_kJ_per_mol": 25.3, "changing_bonds_ang": ["Si–O 3.10"]}, {"between": ["an adduct", "an adduct"], "is_a_saddle": true, "energy_kJ_per_mol": 29.4, "changing_bonds_ang": ["F–H 1.25", "F–H 1.07", "O–H 1.12", "O–H 1.12", "O–H 1.32", "O–H 1.31"]}]}, "starts_in_the_search": 8478, "series": ["Si–NH₂, with NH₂ or F on the centre, in which what changes is the number of F groups on the centre", "Si(NH₂)F₂–NH₂ with each etchant"], "structures_ang": {"the separate cluster": ["N -0.305 1.203 0.773", "Si 0.489 -0.055 0.002", "N -0.561 -1.105 -0.774", "F 1.579 0.360 -1.120", "F 1.455 -0.704 1.128", "H -1.067 1.712 0.331", "H 0.102 1.713 1.554", "H -1.418 -1.436 -0.336", "H -0.275 -1.687 -1.558"], "the reactants' complex": ["N 0.690 -2.183 -1.122", "Si 1.392 -1.741 0.355", "F 2.239 -2.901 1.097", "F 2.559 -0.696 -0.044", "N 0.256 -1.203 1.455", "F -1.652 0.839 0.629", "F -3.632 0.670 1.864", "O -0.981 0.124 -1.875", "O 0.395 2.501 0.939", "O 1.074 2.060 -1.773", "H 1.288 -2.299 -1.940", "H -0.043 -2.893 -1.118", "H -0.452 -0.506 1.199", "H 0.434 -1.227 2.457", "H -2.770 0.743 1.325", "H -0.440 -0.676 -1.696", "H -1.315 0.383 -0.984", "H 0.056 3.392 1.114", "H -0.409 1.928 0.874", "H 0.933 2.304 -0.832", "H 0.378 1.382 -1.925"], "saddle 1": ["N 0.721 -0.643 -1.081", "Si 1.177 -1.219 0.453", "F 1.022 -2.824 0.564", "F 2.773 -1.034 0.579", "N 0.475 -0.380 1.746", "F -1.835 -1.289 0.335", "F -2.336 -3.039 -1.091", "O 0.090 2.393 0.961", "O 1.534 2.073 -1.429", "O -2.325 1.310 -0.128", "H 1.117 -1.132 -1.886", "H -0.291 -0.566 -1.204", "H 0.960 -0.405 2.644", "H -0.524 -0.558 1.869", "H -2.111 -2.245 -0.445", "H 0.612 2.436 0.129", "H 0.291 1.492 1.306", "H 1.070 2.418 -2.206", "H 1.273 1.119 -1.378", "H -2.167 0.349 0.026", "H -1.526 1.746 0.238"], "intermediate 1": ["N 1.524 -0.227 0.261", "Si 0.077 -0.812 1.112", "F 0.138 0.582 2.128", "F 0.064 -2.205 0.090", "N -1.548 -0.433 0.651", "F 0.403 -1.768 2.406", "F 3.606 -1.033 1.312", "O -1.110 1.180 -1.604", "O -0.207 -1.355 -2.657", "O -0.157 2.945 0.503", "H 1.622 0.790 0.265", "H 1.593 -0.542 -0.708", "H -2.128 -1.181 0.277", "H -0.067 2.238 1.167", "H -1.368 0.620 -0.819", "H -0.501 -0.446 -2.438", "H 2.695 -0.690 0.865", "H -0.132 -1.787 -1.786", "H -2.092 0.173 1.263", "H -1.947 1.478 -1.993", "H -0.464 2.472 -0.297"], "saddle 2": ["N -0.686 1.520 1.326", "Si -1.538 0.611 0.167", "F -2.034 -0.524 1.380", "F -3.120 0.905 -0.181", "N -0.807 -0.734 -0.752", "F -1.070 1.705 -1.087", "F 2.920 -0.120 -1.633", "O -0.345 -2.546 2.236", "O 1.572 -1.134 0.006", "O 1.493 2.119 -2.119", "H -0.202 2.384 1.105", "H -0.678 1.291 2.314", "H -0.731 -0.561 -1.756", "H -1.274 -1.634 -0.622", "H 2.257 -0.643 -0.792", "H -0.960 -1.833 1.974", "H 0.390 -2.461 1.609", "H 1.710 -0.648 0.835", "H 0.482 -0.942 -0.321", "H 2.010 1.298 -1.948", "H 0.610 1.946 -1.742"], "intermediate 2": ["N 0.887 -1.481 0.795", "Si 1.046 0.010 1.612", "F 0.619 0.273 3.174", "F 2.637 -0.302 2.053", "N -0.769 0.491 1.126", "F 1.508 1.399 0.856", "F -1.139 0.652 -1.630", "O 1.132 -0.661 -2.079", "O 0.126 2.943 -1.274", "O -2.423 -1.626 -1.342", "H 1.585 -2.208 0.932", "H -0.015 -1.872 0.535", "H -1.019 1.414 1.496", "H -1.462 -0.163 1.503", "H -0.920 0.537 0.094", "H 0.289 -0.149 -2.002", "H 1.243 -1.010 -1.172", "H -0.381 2.114 -1.462", "H 0.719 2.679 -0.552", "H -1.944 -0.767 -1.475", "H -1.720 -2.274 -1.188"], "saddle 3": ["N 0.016 -0.217 -3.050", "Si -0.213 -0.191 -1.346", "F -0.630 1.428 -1.183", "F -1.795 -0.618 -1.062", "N 1.505 0.326 -0.668", "F 0.263 -1.766 -1.012", "F -0.381 -0.102 1.162", "O -0.853 -2.642 1.601", "O -2.144 1.825 1.371", "O 1.224 0.554 3.142", "H 0.555 -0.962 -3.484", "H 0.103 0.652 -3.570", "H 1.789 1.252 -1.002", "H 2.240 -0.337 -0.930", "H -0.699 -1.670 1.469", "H -1.495 1.076 1.317", "H -0.587 -3.015 0.747", "H -2.096 2.212 0.484", "H 1.470 0.363 0.356", "H 1.124 1.510 3.252", "H 0.602 0.320 2.406"], "intermediate 3": ["N 0.740 -0.800 1.206", "Si 1.929 -0.112 0.010", "F 3.226 -0.054 1.115", "F 2.338 -1.685 -0.518", "N 0.520 -0.077 -1.380", "F 1.441 1.500 0.413", "F 2.954 0.543 -1.201", "O -1.642 -1.660 0.359", "O -1.088 2.593 0.598", "O -2.828 0.647 -0.384", "H 1.129 -1.627 1.663", "H 0.538 -0.138 1.958", "H 0.252 -1.024 -1.662", "H -0.335 0.389 -1.065", "H -2.073 -2.066 1.126", "H -0.195 2.201 0.537", "H -0.720 -1.337 0.700", "H -1.688 1.906 0.227", "H 0.835 0.408 -2.224", "H -2.431 -0.230 -0.128", "H -2.901 0.621 -1.349"], "saddle 4": ["N -1.125 0.294 -0.137", "Si -0.345 -0.233 1.334", "F -1.617 0.372 2.269", "F 1.046 -0.698 0.399", "N 0.673 2.559 1.097", "F 0.699 0.110 2.567", "F -0.736 -1.806 1.621", "O 2.455 0.921 -1.350", "O 0.512 -2.634 -1.620", "O -2.203 -1.870 -1.507", "H -1.894 -1.089 -0.958", "H -0.501 0.585 -0.887", "H 0.511 3.140 0.272", "H 1.684 2.517 1.233", "H 2.770 0.304 -2.026", "H 0.815 -2.018 -0.928", "H -1.836 1.012 -0.012", "H -0.458 -2.472 -1.650", "H 0.294 3.072 1.895", "H 1.962 0.360 -0.719", "H -2.706 -2.425 -0.893"], "the products' complex": ["N -0.555 -0.699 0.962", "Si 0.644 0.450 2.014", "F 1.617 1.431 2.995", "F -0.459 1.731 1.715", "N -0.271 -1.782 -2.390", "F 1.651 -0.910 2.258", "F -0.286 -0.008 3.374", "O 1.496 0.867 0.548", "O 0.398 0.892 -1.950", "O -1.734 2.183 -0.728", "H -0.077 -1.548 0.649", "H -0.905 -0.228 0.123", "H -1.378 2.112 0.178", "H -1.371 -0.997 1.503", "H 2.356 0.428 0.500", "H -1.040 1.734 -1.268", "H 0.157 -0.062 -2.124", "H -1.245 -1.977 -2.144", "H 0.303 -2.388 -1.798", "H -0.142 -2.108 -3.351", "H 0.843 0.879 -1.065"], "intermediate 4": ["N 0.782 -0.621 1.312", "Si 1.946 -0.071 -0.123", "F 3.145 0.236 1.022", "F 2.415 -1.691 -0.286", "N 0.553 -0.408 -1.407", "F 1.314 1.513 0.050", "F 2.944 0.422 -1.390", "O -1.561 -1.358 0.069", "O -1.164 2.465 0.930", "O -3.047 0.706 -0.061", "H 1.223 -1.358 1.869", "H 0.581 0.151 1.953", "H 0.880 -1.049 -2.134", "H -0.313 -0.836 -0.977", "H -1.956 -2.233 -0.050", "H -0.306 2.127 0.613", "H -0.144 -0.996 0.974", "H -1.834 1.845 0.552", "H 0.264 0.452 -1.880", "H -2.497 -0.171 -0.040", "H -3.226 0.876 -0.998"], "saddle 5": ["N -0.740 -0.013 -0.966", "Si -0.844 1.177 0.322", "F -1.474 2.343 -0.709", "F -0.330 2.378 1.359", "N 0.125 -0.029 1.480", "F 2.729 0.042 0.641", "F -2.277 0.833 1.075", "O 1.410 1.877 -0.563", "O -2.716 -1.971 -0.684", "O 1.964 -1.847 -0.979", "H -0.871 0.366 -1.904", "H 0.084 -0.618 -0.987", "H 1.152 -0.038 1.279", "H 0.010 0.230 2.463", "H 2.296 -1.154 -0.344", "H 1.409 1.652 -1.504", "H 2.028 1.207 -0.144", "H -3.354 -1.634 -0.038", "H -0.205 -0.994 1.387", "H 1.640 -2.564 -0.415", "H -2.035 -1.242 -0.766"], "saddle 6": ["N -1.529 0.182 -0.920", "Si -0.272 1.451 -0.407", "F -0.186 2.082 -1.971", "F 0.945 2.491 0.149", "N -0.365 0.708 1.410", "F 2.807 -0.184 0.768", "F -1.465 2.568 0.062", "O 1.077 0.266 -0.794", "O -0.295 -1.994 -0.960", "O 1.045 -2.117 1.459", "H -2.336 0.153 -0.291", "H -1.910 0.405 -1.842", "H -1.319 0.726 1.781", "H -0.029 -0.262 1.491", "H 1.777 -1.485 1.270", "H 1.898 0.120 -0.079", "H 0.740 -0.652 -0.996", "H -0.388 -2.479 -1.793", "H 0.204 1.266 2.053", "H 0.591 -2.222 0.591", "H -0.993 -1.026 -0.982"], "saddle 7": ["N -0.502 1.193 1.089", "Si 0.425 -0.451 1.317", "F -0.164 -0.675 2.821", "F 1.273 -1.901 1.233", "N -0.868 -1.269 0.260", "F 0.561 0.186 -1.398", "F -2.954 0.390 0.289", "O 1.825 0.444 1.331", "O 3.041 -0.356 -1.799", "O -1.870 1.100 -2.066", "H -0.341 1.832 1.873", "H -0.149 1.652 0.243", "H -0.524 -1.184 -0.710", "H -1.532 1.072 0.952", "H -0.947 0.793 -1.888", "H 2.640 -0.078 1.343", "H -2.354 0.870 -1.235", "H -1.803 -0.782 0.286", "H -0.986 -2.261 0.486", "H 2.071 -0.138 -1.672", "H 3.157 -0.436 -2.756"], "saddle 8": ["N 0.539 -2.003 -1.052", "Si 1.266 -0.883 0.227", "F 0.889 -2.080 1.384", "F 1.501 0.251 -1.007", "N 0.191 0.258 1.072", "F -1.955 -1.497 -1.536", "F -2.109 2.567 -0.773", "O -2.163 0.297 0.186", "O 2.898 -0.987 0.495", "O 0.198 3.171 0.228", "H 0.586 -2.990 -0.780", "H 1.016 -1.909 -1.955", "H 0.422 1.250 0.918", "H 0.119 0.085 2.077", "H -2.193 1.233 -0.255", "H -2.162 -0.407 -0.554", "H -1.030 0.235 0.633", "H 3.153 -1.614 1.188", "H -0.505 -1.794 -1.252", "H 0.046 3.835 0.915", "H -0.708 2.983 -0.159"]}, "run_times": ["search by a learned potential (OrbMol-v2) plus a model of solvation, 3 runs (12 to 21 atoms): 138 to 1,531 s each on 16 vCPUs (AMD EPYC).", "convergence of saddles, with the descents to their ends, by B3LYP-D4 in C-PCM water, in PySCF, 18 runs (21 atoms): 127 to 555 s each on 8 vCPUs (AMD EPYC, Intel Xeon).", "relaxation of the lowest candidates by B3LYP-D4 in C-PCM water, in PySCF, 8 runs (21 atoms): 22 to 358 s each on 8 vCPUs (AMD EPYC).", "vibrations by B3LYP-D4 in C-PCM water, in PySCF, 14 runs (21 atoms): 345 to 555 s each on 16 vCPUs (AMD EPYC, Intel Xeon).", "def2-TZVPD single points in PySCF, in four functionals in SMD water, and in ωB97M-V also in C-PCM and a vacuum, 24 runs (2 to 21 atoms): 11 to 722 s each on 4 vCPUs (AMD EPYC, Intel Xeon).", "search by a learned potential (OrbMol-v2) plus a model of solvation, 4 runs (2 to 9 atoms): 11 to 204 s each on 4 vCPUs (AMD EPYC).", "relaxation of the lowest candidates by B3LYP-D4 in C-PCM water, in PySCF, 8 runs (2 to 12 atoms): 12 to 130 s each on 4 vCPUs (AMD EPYC, Intel Xeon).", "vibrations by B3LYP-D4 in C-PCM water, in PySCF, 7 runs (2 to 12 atoms): 7 to 189 s each on 4 vCPUs (AMD EPYC, Intel Xeon)."]}